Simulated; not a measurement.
{"formula": "Tl2InAt3", "space_group": "Immm", "property": "refractive index and optical absorption", "method": {"name": "r²SCAN+rVV10 by independent particles, moved to HSE06's gap, without excitons, local fields, phonons or spin–orbit coupling", "program": "dft", "known_error": "In our tests on 54 crystals with direct gaps over 1.2 eV, it missed the refractive index measured below the gap by 3% on average, while Abbe numbers were about a quarter too high, and absorption near the edge was often only half the measured."}, "notes": ["If p, d or f levels of Tl and At form a band edge, spin–orbit coupling mixes them, which can brighten a weak or forbidden transition, though not one that parity forbids.", "The onsets share the error of HSE06's gap. In our tests on ten halides of Tl or Pb, HSE06 without spin–orbit coupling missed the measured gap by 0.3 eV on average, either way.", "In our tests on five halides of Tl or Pb, HSE06's gap with the coupling was 0.4 to 1.0 eV narrower than the measured one.", "Coordinates of k are in the reciprocal axes of the conventional cell.", "The remaining notes are on the crystal's structure and ground state.", "Nearly all the compounds of At from which the hull is built are copies of like elements' compounds, so a missing competing phase is likelier than usual.", "Spin–orbit coupling, left out unless a result names it, is strong in At. In our r²SCAN tests it raised four astatides' formation energies by 0.2 eV per At atom, lowered KAtF₄'s by as much, and narrowed the astatides' gaps by up to 0.9 eV.", "The ground state's two gaps alone don't show whether spin–orbit coupling has inverted the bands.", "The gap in r²SCAN+rVV10 is typically 20 to 30% too narrow, by our tests.", "With spin–orbit coupling a gap in r²SCAN+rVV10 is usually too narrow, unless the bands are inverted, so it needn't be nearer the real one than the gap without."], "caution": "Some of these results are doubtful; see the notes after them.", "values": {"refractive_index_at_long_wavelengths": 2.76, "electronic_permittivity": 7.61, "refractive_index_at_589_nm": 3.26, "refractive_index_at_589_nm_by_polarisation": {"along a": 3.24, "along b": 3.3, "along c": 3.24}, "birefringence_at_long_wavelengths": 0.009, "birefringence_at_589_nm": 0.058, "abbe_number": null, "onset_of_direct_absorption_at_1_per_μm_eV": 1.66, "onset_above_band_gap_eV": 0.1, "onset_of_direct_absorption_at_10_per_μm_eV": 2.46, "direct_absorption_at_589_nm_per_μm": 3.9, "efficiency_of_an_ideal_solar_cell_0.5_μm_thick_by_direct_absorption_percent": 27.2}, "structure": {"cell": {"a": 4.974, "b": 7.031, "c": 14.908}, "sites": [["Tl", "4i", 0, 0, 0.3323], ["In", "2a", 0, 0, 0], ["At", "2d", 0.5, 0, 0.5], ["At", "4j", 0.5, 0, 0.1646]], "relaxed_in": "r²SCAN+rVV10", "starting_structure": "a guess, made by putting other elements into another crystal's structure, with its cell estimated from like compounds, by learned potentials and a fit to DFT's volumes"}, "ground_state": {"method": "r²SCAN+rVV10", "program": "dft", "energy_above_hull_meV_per_atom": 29, "magnetic_order": "none"}, "notes_on_the_results": {"notes": ["Every transition is moved up by 0.26 eV, which makes the least direct gap 1.56 eV, as in HSE06. That is also its band gap.", "The transition across r²SCAN+rVV10's least direct gap, at the zone-boundary point k = (0.5, 0.5, 0), is weak: its Kane energy 2|p|²/m is 0.95 eV, as a mean over polarisations (1.9 along a, 0.97 along b and 0.00 along c). The first transition at that point whose mean Kane energy is 1 eV or more lies 1.15 eV higher.", "Up to 9 eV, the mean ε₂, smoothed by 0.1 eV, has peaks of 17 at 4.0 eV, 3.6 at 7.1 eV and 3.7 at 7.8 eV.", "Light of 589 nm lies above the direct gap, so the index there is the real part of a complex one, which we haven't tested and which can change fast with the wavelength. The mean index rises by 0.2594 from 656 to 486 nm, for an Abbe number of 8.7, which doesn't count, since the crystal absorbs at or near those wavelengths.", "Sunlight (AM1.5G) offers 26.9 mA/cm² above the band gap of 1.56 eV, of which a film 500 nm thick on a mirror, with no reflection at its front, absorbs 23.5. With only the radiative loss of a perfect absorber with that gap, a film's efficiency would be 27.2%.", "Spin–orbit coupling, which is left out, narrows the least direct gap by 0.49 eV, and may move the onsets by as much. The absorption at 589 nm could then be much stronger. A solar cell's efficiency could be far from this one.", "Spin–orbit coupling may invert these bands, which would make this spectrum's edge false."]}, "run_times": {"this_property": ["HSE06 single point with band energies (6 atoms, 72 k-points, bands at 2 k-points): 44 s on 16 vCPUs (Intel Xeon).", "r²SCAN+rVV10 single point with independent-particle optics, 2 runs (6 atoms, 64 k-points): 44 s (1 k-point for the optics, 12 empty bands) and 5.8 min (44 empty bands, k·p interpolation between the k-points) on 4 vCPUs (Intel Xeon).", "Together these used 38 vCPU-minutes."]}}